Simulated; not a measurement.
{"formula": "AcCuTh2N4", "space_group": "Cmcm", "property": "electric field gradients and quadrupole couplings", "method": {"name": "r²SCAN", "program": "dft", "known_error": "In our tests on 74 crystals, 83 quadrupole couplings of various elements lay typically 10% from the measured ones, and within 25% four times in five, though small ones can be far off."}, "notes": ["The gradients are for atoms at rest. Vzz is the tensor's principal value of largest size. A coupling is the size of eQVzz/h, for the isotope's tabulated quadrupole moment Q (Stone, IAEA, INDC(NDS)-0833, 2021). A site's number counts its element's sites in the structure's order.", "Spin–orbit coupling is left out, which can move the gradients at and beside Th. In our tests it moved some heavy elements' by next to nothing, and Bi's in Bi₂Se₃ by over half.", "We haven't compared a gradient at Ac and Th with measurement, so the known error doesn't cover it.", "The remaining notes are on the crystal's structure and ground state.", "The gap in r²SCAN is typically 20 to 30% too narrow, by our tests.", "With spin–orbit coupling a gap in r²SCAN is usually too narrow, so it needn't be nearer the real one than the gap without."], "caution": "Some of these results are doubtful; see the notes after them.", "structure": {"cell": {"a": 3.675, "b": 11.99, "c": 12.014}, "sites": [["Cu", "4c", 0, 0.1688, 0.25], ["Ac", "4c", 0, 0.8993, 0.25], ["Th", "8f", 0, 0.3676, 0.5598], ["N", "4a", 0, 0, 0], ["N", "4c", 0, 0.5557, 0.25], ["N", "8f", 0, 0.2638, 0.1118]], "relaxed_in": "r²SCAN", "starting_structure": "a calculated one from the Alexandria database"}, "values": {"sites": {"Cu": {"Vzz_1e21_V_per_m2": -5.3, "asymmetry": 0.9, "Vzz_axis": "along c", "isotope": "63Cu", "quadrupole_coupling_size_MHz": 28.2, "highest_NQR_line_MHz": 15.9}, "Ac": {"Vzz_1e21_V_per_m2": 16.7, "asymmetry": 0.62}, "Th": {"Vzz_1e21_V_per_m2": 22.0, "asymmetry": 0.18, "isotope": "229Th", "quadrupole_coupling_size_MHz": 1651, "highest_NQR_line_MHz": 492}, "N1": {"Vzz_1e21_V_per_m2": 3.98, "asymmetry": 0.22, "isotope": "14N", "quadrupole_coupling_size_MHz": 1.96, "highest_NQR_line_MHz": 1.58}, "N2": {"Vzz_1e21_V_per_m2": -4.22, "asymmetry": 0.36, "isotope": "14N", "quadrupole_coupling_size_MHz": 2.08, "highest_NQR_line_MHz": 1.75}, "N3": {"Vzz_1e21_V_per_m2": 1.36, "asymmetry": 0.73, "isotope": "14N", "quadrupole_coupling_size_MHz": 0.673, "highest_NQR_line_MHz": 0.628}}}, "ground_state": {"method": "r²SCAN", "program": "dft", "energy_above_hull_meV_per_atom": 0, "magnetic_order": "none"}, "notes_on_the_results": {"notes": ["By Löwdin's projections, Cu's d orbitals hold 9.61 electrons, and dxy + dx²−y² − (dxz + dyz)/2 − dz² is +0.05, with z along the axis of Vzz. These counts move charge from anions to cations, so they compare only between sites with like neighbours, and to about 0.03 electron. A positive imbalance makes Vzz more positive, but uneven p orbitals, which aren't counted, often outweigh it.", "Where the asymmetry is near 1, Vzz's sign and axis say little."]}, "run_times": {"this_property": ["r²SCAN single point with electric field gradients (16 atoms, 180 k-points): 43 s on 4 vCPUs (Intel Xeon).", "r²SCAN single point (16 atoms, 180 k-points): 55 s on 4 vCPUs (Intel Xeon).", "Together these used 6.5 vCPU-minutes."]}}